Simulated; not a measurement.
{"step": "Rh(acac)(CO)2* → Rh(CH3C(O)CHC(CH2)O)(CO)2* + H*", "covered_by": "CH3*, 10 in the cell, or 6.4 a nm²", "abbreviations": {"acac": "acetylacetonate, C5H7O2"}, "face": "Rh(111)", "about": "Part of a network of reactions for the thermal atomic layer deposition of Rh on itself. The slab was cut from the crystal at rev-vdW-DF2's lattice (a = 3.811 Å), and is 6.6 Å thick, with its lowest 50% of atoms held. In rev-vdW-DF2's tests of this slab with Cl, CO and an adatom, a finer k-mesh than the energies' moved an energy of adsorption by up to 0.01 eV (0.6%), a wider cell (where the site was the same) by 0.04 eV (2.1%), and more held layers by 0.06 eV (3.0%), where the percentages are of those energies' mean size. The clean slab has no moment in rev-vdW-DF2, but r²SCAN+rVV10 has a magnetic state that is 3 meV an atom lower, which isn't used.", "method": "Plane-wave PAW DFT in our DFT code. rev-vdW-DF2 made the structures and vibrations, from starts that learned potentials proposed, and r²SCAN+rVV10, optB88-vdW and RPBE are single points on those structures. optB88-vdW is close kin to rev-vdW-DF2, so their agreement shows little. RPBE has no dispersion, so it binds large fragments too weakly, to the slab and to each other. A star marks what is adsorbed. Energies are electronic, with no zero-point energy unless they say so. PET-MAD ran with D3 dispersion. The slab is Rh100, with its lowest 50 atoms held, in a cell of 1.57 nm² by 27.5 Å, with a dipole correction. Its k-mesh is 2×2 shifted for structures and 3×3 for energies, which are extrapolated from a Gaussian smearing of 0.2 eV. Each energy had a search for lower electronic states. rev-vdW-DF2's also tested for a magnet, and the other methods have spin only where it found one. In a bond or a structure the slab's atoms are marked (s) and the layer's (l), and z is from the slab's highest atom under the layer alone. Atoms count as bonded within 1.22 times the sum of their covalent radii plus 0.1 Å, and hollows of different stacking aren't told apart. Wavenumbers are with the slab held still, so by the reduced mass the stretch of a bond to one of its atoms is too low, by up to about half where that atom is much the lighter. The layer is held still too, so the stretch of a heavy atom's bond to one of its light atoms can be several times too low. The layer's copies are spectators, and whatever the equation names is added to them. Every structure has that same count, which stay whole on the slab but are arranged anew, and its energy is taken against the layer alone, as its own search arranged it, which needn't be the lowest way. What is added can squeeze the spectators into the rest of a small cell, which can cost more than on a wide face at this coverage. Only a metal atom that is added, bare or in a complex, may bond to spectators, and not if one of its ligands is their like. Any other bond to one counts as another species, and so as another step. Whether such a layer would form, or last at a process's temperature, isn't tested here. Each reactant and product is at its lowest found, in a cell of its own with the whole layer. But Rh(acac)(CO)2* was sought by landing the free molecule, so a lower form may lie behind a barrier. A path may pass through such a form, and the values still count from the given one.", "the_layer_alone_in_rev-vdW-DF2": {"copies_by_their_bonds": {"C to 1 Rh": 5, "C to 3 Rh": 5}}, "search": "The learned potential PET-MAD began 18 scans and 40 guesses with the bonds half made, tried tops in 112 further arrangements of the spectators, and refined the lowest. DFT tried 2 of its lowest paths, and a lower one may exist. Moves between sites, of the spectators too, are taken to be faster than the step.", "known_errors": ["Against 15 barriers of small molecules on Ru, Rh, Ir and NiAl, derived from measurements (three are those of functionals that match molecular beams, one of them RPBE), the mean absolute error was 0.41 eV (46% of the mean size) in rev-vdW-DF2, 0.50 (55%) in r²SCAN+rVV10, 0.35 (39%) in optB88-vdW and 0.16 (18%) in RPBE. On average rev-vdW-DF2 put the 7 from the gas 0.56 eV (77%) too low, the 5 splittings on the surface 0.29 eV (31%) too low and the 3 recombinations 0.28 eV (22%) too high. In rev-vdW-DF2, 29 differences between them of over 0.2 eV (0.87 on average) were 58% off, and 86% had the right sign. So rev-vdW-DF2 missed our pass mark (0.2 eV and 25%, with differences under 50% off and 85% right in sign). RPBE met it. Trends between faces are barely tested. No measured case had a halogen, a precursor or a large ligand, or was on Mo or a silicide.", "In all 26 whole reactions that were checked against tabulated enthalpies (of metal halides, carbonyls and RuO₄), all four methods put the way from the gaseous precursor to the film too far uphill, by a mean 1.6 to 1.9 eV a molecule (47% to 57% of the mean size). Their spread doesn't show this error, and how it's shared among the steps is unknown.", "That check is of clean faces. Among spectators only two values were checked, water's binding among O on Ru and CO's barrier to burning among O on Rh (with 0.44 of a layer, against the measured 0.5), and the mean absolute error was 0.18 eV (20% of the mean size) in rev-vdW-DF2, 0.33 (37%) in r²SCAN+rVV10, 0.18 (21%) in optB88-vdW and 0.27 (30%) in RPBE. These are too few for a pass.", "A lower arrangement may exist. A fragment that is no step's reactant has seldom had such a start.", "Of 161 random states and tops on covered faces, a search twice as long from another seed found one lower by over 0.1 eV for 29 (18%), by 1.12 eV at most, and only a higher one for 25. It found one for 1 of the 2 that had none.", "In 14 random cases with no spin in the narrower cells, VASP's r²SCAN+rVV10 gave the saddles' heights over their two ends within 0.008 eV of this program's on average (1.0% of their mean size), and 0.04 eV at worst."], "outcome": "The top is a saddle that was converged on DFT's forces, with a negative curvature along its mode. DFT relaxations from its two sides gave the structures before and after it. Those could stop at 0.05 eV/Å, so either may be a shelf and no true minimum.", "top_above_the_reactants_eV": {"covered": {"rev-vdW-DF2": 1.29, "r²SCAN+rVV10": 1.1, "optB88-vdW": 1.46, "RPBE": 2.34, "range": "1.24 eV, 80% of their mean size (0.36 eV without RPBE)"}, "clean": {"rev-vdW-DF2": 0.35, "r²SCAN+rVV10": 0.33, "optB88-vdW": 0.43, "RPBE": 0.42}}, "top_above_the_free_molecule_eV": {"covered": {"rev-vdW-DF2": -1.23, "r²SCAN+rVV10": -1.8, "optB88-vdW": -1.34, "RPBE": 2.11, "range": "3.91 eV, 241% of their mean size (0.57 eV without RPBE)", "signs": "differ, but only by RPBE's"}, "clean": {"rev-vdW-DF2": -2.92, "r²SCAN+rVV10": -3.62, "optB88-vdW": -2.84, "RPBE": -0.25}}, "rise_of_the_top_from_the_clean_face_eV": {"rev-vdW-DF2": 1.69, "r²SCAN+rVV10": 1.82, "optB88-vdW": 1.5, "RPBE": 2.36, "range": "0.86 eV, 47% of their mean size (0.32 eV without RPBE)", "signs": "agree"}, "rates": {"about": "By transition-state theory, at kT/h over the highest in free energy of the top and the two sides, with no tunnelling, diffusion or count of equivalent paths. Where two fragments meet, a constant is per site, and is to be multiplied by both coverages. The adsorbate's atoms vibrate harmonically on a rigid slab, with imaginary modes and those under 50 cm⁻¹ raised to that, which understates the entropy of what is loosely bound. They leave out the layer's own vibrations and the entropy of its arrangements. The products apart have no energy here, so no rise to them is counted.", "°C": [200, 300, 400], "forward": {"rev-vdW-DF2_zero_point_change_to_the_top_eV": -0.18, "rev-vdW-DF2_prefactor_over_the_top_at_300_°C_per_s": "3.8e+11", "log10_rate_constant_per_s": {"rev-vdW-DF2": [-0.3, 1.8, 3.3], "r²SCAN+rVV10": [1.7, 3.5, 4.7], "optB88-vdW": [-2.1, 0.3, 2.0], "RPBE": [-11.5, -7.5, -4.6], "range": [13.2, 11.0, 9.3], "range_without_RPBE": [3.8, 3.2, 2.7]}}, "from_the_gas": {"about": "Of an ideal gas that is trapped at every collision, and then either leaves or takes this step, on 15 sites a nm². It assumes a free way to where the path begins, which may be a ready hole in the layer, so the real chance may be orders of magnitude lower.", "collisions_per_site_and_s_at_10_Pa": [5000.0, 4600.0, 4200.0], "log10_chance_per_collision_if_the_way_in_is_free": {"rev-vdW-DF2": [0.0, 0.0, 0.0], "r²SCAN+rVV10": [0.0, 0.0, 0.0], "optB88-vdW": [0.0, 0.0, 0.0], "RPBE": [-28.5, -24.7, -22.1], "range": [28.5, 24.7, 22.1], "range_without_RPBE": [0.0, 0.0, 0.0]}}}, "in_rev-vdW-DF2": {"apart": {"Rh(acac)(CO)2*": "Rh to 3 Rh; C to 1 Rh (×2)"}, "along_the_path": {"before": {"eV_against_the_top_on_the_structures_mesh": -0.94, "parting_C11–H13_Å": 1.1, "bonded": "Rh to 3 Rh; C to 1 Rh (×2)"}, "top": {"eV_against_the_top_on_the_structures_mesh": 0.0, "parting_C11–H13_Å": 1.54, "bonded": "Rh to 3 Rh; C to 1 Rh (×3); H to 1 Rh; O to 1 Rh"}, "after": {"eV_against_the_top_on_the_structures_mesh": -0.44, "parting_C11–H13_Å": 2.33, "bonded": "Rh to 3 Rh; C to 1 Rh (×3); H to 3 Rh; O to 1 Rh"}}, "at_the_top": {"bonds_to_the_slab_Å": {"Rh1–Rh(s)": [2.54, 2.7, 2.92], "C11–Rh(s)": [2.32], "H13–Rh(s)": [1.7], "O15–Rh(s)": [2.2], "C16–Rh(s)": [1.99], "C18–Rh(s)": [1.92]}, "own_bonds_Å": {"C2–C6": 1.51, "Rh1–O7": 2.06, "C6–O7": 1.29, "C6–C8": 1.41, "C8–C10": 1.41, "C10–C11": 1.47, "Rh1–O15": 2.21, "C10–O15": 1.3, "Rh1–C16": 1.98, "C16–O17": 1.19, "Rh1–C18": 2.0, "C18–O19": 1.19}, "bader_charge_e": -0.67, "bader_charges_e": {"Rh1": 0.61, "C2": 0.02, "C6": 0.75, "O7": -1.08, "C8": -0.05, "C10": 0.68, "C11": -0.14, "O15": -1.08, "C16": 0.79, "O17": -1.11, "C18": 0.82, "O19": -1.11}, "work_function_eV": {"the_layer_alone": 4.37, "with_it": 4.5}, "wavenumbers_cm-1": "954i 57 71 76 92 99 115 129 142 161 172 200 229 236 242 244 264 313 389 406 415 427 433 438 458 477 536 555 570 625 660 742 787 912 948 976 1007 1011 1083 1179 1242 1344 1349 1384 1413 1415 1464 1500 1536 1723 1763 2948 2997 3006 3052 3064 3096", "to_the_nearest_spectators_Å": ["H12–H(l) 2.02", "H12–H(l) 2.02", "H14–H(l) 2.07"], "structure_Å": "Rh1 0.00 0.00 2.09; C2 -2.94 0.78 5.19; H3 -2.42 0.22 5.98; H4 -3.39 1.69 5.61; H5 -3.74 0.13 4.81; C6 -1.98 1.08 4.07; O7 -1.46 0.04 3.53; C8 -1.78 2.43 3.69; H9 -2.38 3.16 4.23; C10 -0.97 2.93 2.67; C11 -1.08 4.34 2.26; H12 -0.10 4.82 2.19; H13 -2.15 4.29 1.15; H14 -1.75 4.93 2.91; O15 -0.09 2.21 2.03; C16 0.02 -1.98 2.07; O17 -0.11 -2.75 2.97; C18 1.97 0.33 1.91; O19 2.67 0.54 2.84; Rh(s) 0.29 -2.12 0.10; Rh(s) -1.07 0.24 -0.20; Rh(s) 1.70 0.23 0.01; Rh(s) -1.03 4.87 0.00; Rh(s) 0.28 2.54 -0.11; H(l) 1.87 4.65 1.81; H(l) 0.70 6.64 2.54; H(l) -3.12 6.31 2.23"}}, "doubts": ["The barrier to getting through the layer from the gas has no estimate here, and may be what limits this step."], "run_times": ["a search for a fragment's layers with the learned potential PET-MAD (200 atoms): 8,396 s on 16 vCPUs (Intel Xeon).", "anneals by molecular dynamics, and relaxations with a learned potential, and not DFT (140 atoms): 121 s on one shared H100.", "relaxations with a learned potential, and not DFT (140 atoms): 2 s on one shared H100.", "rev-vdW-DF2 relaxation of a slab in our DFT code, 4 runs (140 atoms): 254 to 382 s each on 16 vCPUs (Intel Xeon).", "rev-vdW-DF2 single point on a slab in our DFT code, with a search for lower electronic states, 4 runs (140 to 159 atoms): 73 to 1,740 s each on 16 vCPUs (AMD EPYC, Intel Xeon).", "a search for a fragment's poses with the learned potential PET-MAD (119 atoms): 940 s on 16 vCPUs (AMD EPYC).", "a search for a step's saddles with the learned potential PET-MAD, 2 runs (119 to 159 atoms): 1,053 to 6,154 s each on 16 vCPUs (AMD EPYC, Intel Xeon).", "a search for a fragment's poses among spectators with the learned potential PET-MAD (159 atoms): 2,732 s on 16 vCPUs (Intel Xeon).", "rev-vdW-DF2 search for a saddle and its ends in our DFT code, with the learned potential PET-MAD choosing the steps (159 atoms): 2,921 s on 16 vCPUs (AMD EPYC).", "r²SCAN+rVV10 single point on a slab in our DFT code, with a search for lower electronic states, 2 runs (140 to 159 atoms): 640 to 782 s each on 16 vCPUs (AMD EPYC, Intel Xeon).", "optB88-vdW single point on a slab in our DFT code, with a search for lower electronic states, 2 runs (140 to 159 atoms): 244 to 439 s each on 16 vCPUs (Intel Xeon).", "RPBE single point on a slab in our DFT code, with a search for lower electronic states, 2 runs (140 to 159 atoms): 142 to 375 s each on 16 vCPUs (AMD EPYC, Intel Xeon).", "rev-vdW-DF2 force constants of an adsorbate by finite differences in our DFT code, 4 runs (159 atoms): 1,579 to 1,930 s each on 16 vCPUs (AMD EPYC, Intel Xeon)."]}